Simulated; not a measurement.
{"formula": "Ta3Mn8Al", "space_group": "P3m1", "property": "orbital make-up of the electronic states", "method": {"name": "r²SCAN, with Löwdin's projections of the states", "program": "our DFT code", "known_error": "In our tests on 61 crystals, our DFT code and VASP agreed within 0.05 eV on a centre and 1 point on a share nine times in ten, but another choice of orbitals often changes a share by 10 to 60% of itself, and typically moves a centre by 0.1 eV, or by 0.3 for an early metal's d and 0.7 for a metal's p."}, "notes": ["Our DFT code projects the states on free atoms' orbitals, made orthogonal by Löwdin's method, and our own script averages over energy, so counts and shares are approximate.", "A shell's centre is the mean energy of the middle 80% of its filled states, over all its element's atoms, and its marks are the means around their 10% and 90% points. Its count includes its share of the bonds, so a formally empty shell has one too.", "Energies are from the Fermi level, and states are counted down to −12 eV, or −17 for Ta 5d and Al 3p. A shell may have gaps between its marks, so its centre is a mean and needn't be a level. Weight in a distant band can pull a mark far out, and the centre too.", "Densities of states are of both spins, and are converged to about 5%, except beside narrow peaks and in dips. Those at the Fermi level are averaged over about 0.1 eV, so beside a steep edge they take in its tail.", "The rest of the states lies in shells that aren't named, such as most elements' outer s, or in no orbital, as between the atoms. Most metals' empty p shells aren't projected on, so their neighbours' counts and shares take in part of that weight.", "These states are calculated without spin–orbit coupling, which would split Ta 5d.", "The remaining notes are on the crystal's structure and ground state.", "r²SCAN can give a metal moments that are too large, or that the real one lacks, and can choose the wrong order."], "caution": "The crystal's structure or ground state is in some doubt; see the notes after the results.", "structure": {"cell": {"a": 4.894, "c": 7.92}, "sites": [["Ta", "1a", 0, 0, 0], ["Ta", "1a", 0, 0, 0.3695], ["Ta", "1b", "1/3", "2/3", 0.5085], ["Mn", "1c", "2/3", "1/3", 0.4262], ["Mn", "1c", "2/3", "1/3", 0.9301], ["Mn", "3d", 0.4944, 0.5056, 0.1796], ["Mn", "3d", 0.8374, 0.1626, 0.6822], ["Al", "1b", "1/3", "2/3", 0.8699]], "relaxed_in": "r²SCAN", "starting_structure": "a calculated one from the Materials Project"}, "values": {"filled_shells": {"Ta 5d": {"electrons_per_atom": 4.1, "centre_eV": -2.36, "lower_mark_eV": -4.7, "upper_mark_eV": -0.6}, "Mn 3d": {"electrons_per_atom": 5.8, "centre_eV": -2.56, "lower_mark_eV": -4.3, "upper_mark_eV": -0.7}, "Al 3p": {"electrons_per_atom": 2.6, "centre_eV": -3.56, "lower_mark_eV": -6.0, "upper_mark_eV": -1.1}}, "states_at_the_fermi_level_per_eV_per_atom": 0.57, "mean_states_per_eV_per_atom_in_ranges_from_the_fermi_level": {"−1.5 to 0 eV": 0.97, "−0.3 to 0 eV": 0.66, "0 to 0.3 eV": 0.65, "0 to 1.5 eV": 0.97}, "shares_at_the_fermi_level_percent": {"Mn 3d": 61, "Ta 5d": 25, "Al 3p": 2, "the rest": 12}, "states_at_the_fermi_level_per_eV_per_atom_of_its_element": {"Ta 5d": 0.57, "Mn 3d": 0.52, "Al 3p": 0.12}}, "ground_state": {"method": "r²SCAN", "program": "our DFT code", "energy_above_hull_meV_per_atom": 27, "magnetic_order": "antiferromagnetic"}, "notes_on_the_results": {"notes": ["Within 1.5 eV of the Fermi level the density of states, per eV and atom and averaged over about 0.1 eV, is highest (1.25) at +1.25 eV. Within 1.5 eV of the Fermi level it is lowest (0.57) at the Fermi level.", "The remaining notes are on the crystal's structure and ground state.", "A non-collinear magnetic order, of which none was calculated, is likely to be lower.", "In its magnetic order, a distortion strains the crystal by up to 1.0% and shifts atoms by up to 0.07 Å, which is averaged out in the structure that is given."]}, "run_times": {"this_property": ["Our DFT code, r²SCAN single point with density of states (24 atoms, 320 k-points, 1,764-point k-mesh for the density of states, spin-polarised): 9.1 min on 16 vCPUs (AMD EPYC)."]}}